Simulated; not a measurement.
{"formula": "Y12Fe6Bi", "space_group": "Im-3", "property": "magnetic moments under pressure", "method": {"name": "r²SCAN, from cells of slightly less and more volume with the shape and atoms relaxed, at 0 K", "program": "dft", "known_error": "In our tests of r²SCAN on three strongly magnetic metals, the net moment's fall with pressure was within 12% of the measured one in two of them, but three times too small in YFe₂, and in 29 crystals whose d ln m/d ln V was 1 or more, another meta-GGA found no magnetic order in half, and typically differed by a factor of two in the rest."}, "notes": ["The values leave out spin–orbit coupling.", "The remaining notes are on the crystal's structure and ground state.", "r²SCAN puts the magnetic metals Cr, Fe and Co too low in energy beside many of their compounds, so one that has been made can seem unstable, most of all where that element is among its competing phases.", "r²SCAN can give a metal moments that are too large, or that the real one lacks, and can choose the wrong order."], "values": {"log_moment_slope_with_log_volume": 0.88, "hydrostatic_bulk_modulus_GPa": 53.4}, "structure": {"cell": {"a": 9.87}, "sites": [["Y", "24g", 0, 0.196, 0.2996], ["Fe", "12e", 0.1098, 0, 0.5], ["Bi", "2a", 0, 0, 0]], "relaxed_in": "r²SCAN", "starting_structure": "a calculated one from the Alexandria database"}, "ground_state": {"method": "r²SCAN", "program": "dft", "energy_above_hull_meV_per_atom": 98, "magnetic_order": "ferromagnetic"}, "notes_on_the_results": {"notes": ["With 2% less and more volume (steps of 0.02 in ln V), and the shape and atoms relaxed, in the same magnetic order, the pressure changes by +1.11 and −1.03 GPa, which is a bulk modulus of 53.4 GPa.", "The integral of the spin density's size, which is 1.08 μB per atom, changes by −1.78% when squeezed and by +1.74% when stretched, so d ln m/d ln V is 0.88. The net moment changes by −0.230 and +0.226 μB per formula unit."]}, "run_times": {"this_property": ["r²SCAN relaxation in a fixed cell, 3 runs (19 atoms, 6×6×6 k-mesh, spin-polarised): from 13 s (1 step) to 56 s (3 steps) on 16 vCPUs, summing to 94 s."]}}